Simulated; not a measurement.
{"formula": "Ba2SmInTe5", "space_group": "Cmc2_1", "property": "relaxed structure and ground state", "method": {"name": "PBEsol", "program": "our DFT code", "in_general": "The crystal is relaxed with density functional theory in our DFT code, a plane-wave PAW code, using PBEsol, a GGA functional, with spin. DFT starts from a learned potential's guess (PET-MAD or PET-OMat) where that lies near the starting structure, and from the starting structure too where the guess goes far. A few collinear magnetic orders are tried wherever a moment survives, and the relaxation keeps the starting symmetry unless such an order lowers it. All this is at 0 K, for perfectly ordered crystals, without zero-point energy, spin–orbit coupling, a Hubbard U or long-range dispersion forces.", "caveats": ["Sm's empty 4f level may really lie below the conduction band, and narrow the gap.", "Holding 4f in the core can leave false steps in formation energy against La and Lu, which keep it in the valence. We haven't measured them in PBEsol. A frozen 4f shell overstates the lanthanides' contraction. In our r²SCAN tests against measured cells, insulators' volumes were typically 2% too large with Pr or Nd and 1 to 2% too small with Dy to Tm, against 0.5% too large with Y, La or Lu.", "Spin–orbit coupling, which is left out, may narrow or close this gap. In our tests on 257 tellurides, pooled over methods from PBE and r²SCAN to hybrids and G₀W₀, it took 0.2 eV off the gap in the median, and up to 0.6.", "Our PAW files hold the 4f electrons of Sm in the core, as those of a trivalent ion, so its 4f moments and levels are left out unless a method treats that shell by name."]}, "notes": ["Sm is calculated as trivalent, with its 4f electrons held in the core, so their moment and levels are left out. Its PAW file is pslibrary's, regenerated by Quantum ESPRESSO 7.5's atomic code with an added f projector that was set by agreement with VASP.", "Holding 4f in the core can leave false steps in formation energy against La and Lu, which keep it in the valence. We haven't measured them in PBEsol. A frozen 4f shell overstates the lanthanides' contraction. In our r²SCAN tests against measured cells, insulators' volumes were typically 2% too large with Pr or Nd and 1 to 2% too small with Dy to Tm, against 0.5% too large with Y, La or Lu. Sm's empty 4f level may really lie below the conduction band, and narrow the gap."], "values": {"volume_Å3_per_atom": 35.27, "density_g_per_cm3": 6.16, "formation_energy_eV_per_atom": -1.308, "band_gap_eV": 0.6, "least_direct_gap_eV": 0.6, "magnetic_order_without_4f_moments": "none"}, "structure": {"cell": {"a": 4.534, "b": 20.094, "c": 13.935}, "sites": [["Ba", "4a", 0, 0.1186, 0], ["Ba", "4a", 0, 0.1291, 0.3671], ["Sm", "4a", 0, 0.2095, 0.6666], ["In", "4a", 0, 0.4436, 0.245], ["Te", "4a", 0, 0.0481, 0.6245], ["Te", "4a", 0, 0.2919, 0.0183], ["Te", "4a", 0, 0.3102, 0.3237], ["Te", "4a", 0, 0.3591, 0.6816], ["Te", "4a", 0, 0.4958, 0.9215]], "relaxed_in": "PBEsol", "starting_structure": "a measured one from the Crystallography Open Database", "before_relaxation": {"space_group": "Cmc2_1", "cell": {"a": 4.535, "b": 20.151, "c": 14.086}, "sites": [["Ba", "4a", 0, 0.1184, 0], ["Ba", "4a", 0, 0.1293, 0.3657], ["Sm", "4a", 0, 0.2089, 0.6646], ["In", "4a", 0, 0.444, 0.2475], ["Te", "4a", 0, 0.0476, 0.631], ["Te", "4a", 0, 0.2924, 0.0178], ["Te", "4a", 0, 0.3107, 0.3205], ["Te", "4a", 0, 0.3584, 0.6809], ["Te", "4a", 0, 0.496, 0.9199]]}}, "measured": ["Measured at 153 K: a = 4.535 Å, b = 20.151 Å and c = 14.086 Å (Yin et al., Inorganic Chemistry, 2012; COD 4330902). The relaxed volume is 1.4% smaller. In the measured cell, the relaxed fractional coordinates put every atom within 0.10 Å of its measured place."], "notes_on_the_results": {"notes": ["Relaxed Ba₂SmInTe₅: space group Cmc2_1, 18 atoms in the primitive cell, 35.27 Å³ per atom, 6.16 g/cm³", "Neighbours: Ba1 and Ba2 have 8 Te at 3.43 to 3.94 Å. Sm has 6 Te at 3.01 to 3.29 Å [SmTe₆ octahedron, angles 83 to 95°]. In has 4 Te (1 at 2.74, 2 at 2.83 and 1 at 2.90 Å) [InTe₄, with angles of 94, 106, 107 and 120°]. Te1 has 2 In at 2.83 Å (107° apart), 1 Sm at 3.29 Å and 2 Ba at 3.77 and 3.94 Å. Te2 has 2 Sm at 3.07 Å (95° apart) and 3 Ba (2 at 3.48 and 1 at 3.49 Å). Te3 has 1 In at 2.90 Å, 2 Sm at 3.18 Å and 3 Ba (2 at 3.64 and 1 at 3.69 Å). Te4 has 1 Sm at 3.01 Å and 4 Ba (2 at 3.43 and 2 at 3.45 Å). Te5 has 1 In at 2.74 Å and 4 Ba (2 at 3.47 and 2 at 3.52 Å). The shortest Sm–In distance is 3.97 Å.", "Formation energy: −1.308 eV per atom, from bcc Ba (space group Im-3m), rhombohedral Sm (space group R-3m), tetragonal In (space group I4/mmm) and trigonal Te (space group P3_121).", "Magnetism: no moments survive from a start with parallel spins. Sm's 4f moment is left out, since its 4f electrons are held in the core.", "Band gap (PBEsol): 0.60 eV, direct, at Γ. Spin–orbit coupling, which is left out, may narrow or close this gap. In our tests on 257 tellurides, pooled over methods from PBE and r²SCAN to hybrids and G₀W₀, it took 0.2 eV off the gap in the median, and up to 0.6."]}, "run_times": {"this_calculation": ["The learned potential PET-OMat, first guess at the structure, which DFT may not use (18 atoms): 9 s on 4 vCPUs (AMD EPYC).", "Our DFT code, PBEsol single point, 2 runs (18 atoms): 78 s (80 k-points) and 88 s (20 k-points, spin-polarised) on 4 vCPUs (AMD EPYC).", "Our DFT code, PBEsol relaxation, 2 runs (18 atoms): 22 s (81 k-points, 2 steps) and 71 s (40 k-points, 8 steps) on 16 vCPUs (AMD EPYC).", "Our DFT code, PBEsol single point with band energies (18 atoms, 40 k-points, bands at 66 k-points): 56 s on 16 vCPUs (AMD EPYC).", "Our DFT code, PBEsol single point with band energies (18 atoms, 40 k-points, bands at 16 k-points): 1.7 min on 4 vCPUs (AMD EPYC).", "Together these used 58 vCPU-minutes."]}}